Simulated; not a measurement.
{"formula": "Ba4Ti11O26", "space_group": "P1", "property": "electronic permittivity and Born charges", "method": {"name": "HSE06 perturbation theory, with the ions held, on the structure from r²SCAN", "program": "dft", "known_error": "In our tests of HSE06 on 19 crystals without moments, the electronic permittivity was typically 2% from the measured one, and at worst 35% too low."}, "notes": ["The indices and the reflectance, at normal incidence, hold well below the gap and above the vibrations, and the polarisability is by Clausius and Mossotti's relation. A single permittivity is a mean over directions, and the single index and the reflectance follow from the mean electronic permittivity. The principal indices are listed lowest first, and the birefringence is their spread.", "Tensors have x along a and y in the plane of a and b, and a Born tensor is that of the atom at its site's listed position, with a row for each direction of the field. An element's sites are numbered in the structure's order.", "The structure's stability wasn't tested in HSE06.", "The remaining notes are on the crystal's structure and ground state.", "In a wide-gap oxide of Ti, V, Nb, Ta, Mo or W, the gap in r²SCAN is typically 0 to 15% below the measured edge of absorption, by our tests."], "caution": "The crystal's structure or ground state is in some doubt; see the notes after the results.", "structure": {"cell": {"a": 7.789, "b": 7.837, "c": 9.935, "alpha": 76.2, "beta": 66.98, "gamma": 75.75}, "sites": [["Ba", "1a", 0, 0, 0], ["Ba", "1a", 0.209, 0.2, 0.4702], ["Ba", "1a", 0.4931, 0.9852, 0.9962], ["Ba", "1a", 0.7141, 0.2058, 0.4574], ["Ti", "1a", 0.1048, 0.3516, 0.1377], ["Ti", "1a", 0.1154, 0.8699, 0.3196], ["Ti", "1a", 0.236, 0.4556, 0.8053], ["Ti", "1a", 0.3656, 0.5852, 0.4659], ["Ti", "1a", 0.4566, 0.7777, 0.6848], ["Ti", "1a", 0.5772, 0.3563, 0.1315], ["Ti", "1a", 0.6135, 0.8746, 0.3278], ["Ti", "1a", 0.7197, 0.4558, 0.8031], ["Ti", "1a", 0.8381, 0.6148, 0.0128], ["Ti", "1a", 0.8631, 0.5858, 0.4669], ["Ti", "1a", 0.9629, 0.7726, 0.6771], ["O", "1a", 0.0705, 0.118, 0.2489], ["O", "1a", 0.0956, 0.5737, 0.9952], ["O", "1a", 0.0962, 0.6366, 0.4788], ["O", "1a", 0.2167, 0.2549, 0.9437], ["O", "1a", 0.2154, 0.8061, 0.1505], ["O", "1a", 0.2335, 0.7109, 0.6659], ["O", "1a", 0.3345, 0.379, 0.6189], ["O", "1a", 0.3398, 0.3243, 0.1497], ["O", "1a", 0.3536, 0.9089, 0.8194], ["O", "1a", 0.3615, 0.8374, 0.3512], ["O", "1a", 0.4626, 0.4457, 0.3235], ["O", "1a", 0.4698, 0.5142, 0.791], ["O", "1a", 0.4959, 0.9585, 0.5196], ["O", "1a", 0.6033, 0.6197, 0.4702], ["O", "1a", 0.6213, 0.1037, 0.2331], ["O", "1a", 0.6118, 0.5734, 0.9952], ["O", "1a", 0.7019, 0.2539, 0.9406], ["O", "1a", 0.7284, 0.7682, 0.1495], ["O", "1a", 0.7326, 0.7105, 0.6682], ["O", "1a", 0.8315, 0.3802, 0.1324], ["O", "1a", 0.8446, 0.3773, 0.6195], ["O", "1a", 0.8567, 0.8306, 0.3556], ["O", "1a", 0.8571, 0.8419, 0.8579], ["O", "1a", 0.9627, 0.5092, 0.8092], ["O", "1a", 0.9794, 0.4521, 0.3226], ["O", "1a", 0.9763, 0.9721, 0.5468]], "relaxed_in": "r²SCAN", "starting_structure": "a calculated one from the Materials Project"}, "values": {"electronic_permittivity": 4.49, "refractive_index": 2.12, "principal_refractive_indices": [2.049, 2.127, 2.179], "birefringence": 0.13, "reflectance_below_the_gap": 0.129, "electronic_polarisability_Å3_per_formula_unit": 68.6, "electronic_permittivity_tensor": [[4.53, 0, -0.03], [0, 4.21, -0.08], [-0.03, -0.08, 4.73]], "born_charges_e": [{"site": "Ba1", "mean": 2.96, "tensor": [[3.07, 0.05, -0.02], [0.18, 3.13, 0.18], [0.03, -0.01, 2.7]]}, {"site": "Ba2", "mean": 2.88, "tensor": [[2.95, -0.01, -0.01], [0.02, 3.43, -0.07], [-0.13, 0, 2.26]]}, {"site": "Ba3", "mean": 2.94, "tensor": [[2.98, -0.07, 0.03], [-0.18, 3.16, 0.19], [-0.04, -0.05, 2.67]]}, {"site": "Ba4", "mean": 2.88, "tensor": [[2.93, -0.01, -0.01], [0.01, 3.38, -0.05], [0.09, 0, 2.33]]}, {"site": "Ti1", "mean": 6.19, "tensor": [[6.77, -1.22, 0.68], [-0.33, 5.18, -0.58], [0.33, 0.03, 6.62]]}, {"site": "Ti2", "mean": 4.72, "tensor": [[4.99, 0.03, -0.03], [-0.14, 4.47, -1.09], [0.04, -0.22, 4.69]]}, {"site": "Ti3", "mean": 5.28, "tensor": [[5.61, -0.14, -0.64], [-0.01, 3.19, -0.74], [-0.43, -0.33, 7.03]]}, {"site": "Ti4", "mean": 5.3, "tensor": [[5.58, 0.13, -0.09], [0.02, 4.83, 0.56], [-0.16, -0.11, 5.47]]}, {"site": "Ti5", "mean": 4.41, "tensor": [[4.34, 0.04, -0.01], [-0.01, 3.93, 0.16], [-0.01, -0.4, 4.95]]}, {"site": "Ti6", "mean": 6.29, "tensor": [[6.93, 1.37, -0.8], [0.57, 5.31, -0.56], [-0.59, -0.1, 6.64]]}, {"site": "Ti7", "mean": 5.78, "tensor": [[5.43, 0.02, -0.03], [0.15, 5.76, 0.02], [-0.08, 0.54, 6.14]]}, {"site": "Ti8", "mean": 5.24, "tensor": [[5.6, 0.04, 0.49], [-0.02, 3.13, -0.74], [0.41, -0.44, 6.99]]}, {"site": "Ti9", "mean": 4.89, "tensor": [[4.51, 0.05, -0.13], [-0.1, 5.01, 0.65], [-0.18, 0.06, 5.14]]}, {"site": "Ti10", "mean": 5.32, "tensor": [[5.54, -0.15, 0.03], [-0.04, 4.91, 0.55], [0.12, -0.23, 5.5]]}, {"site": "Ti11", "mean": 4.74, "tensor": [[4.68, -0.01, -0.04], [0, 3.38, -0.83], [0.01, -0.53, 6.17]]}, {"site": "O1", "mean": -2.89, "tensor": [[-1.61, -0.11, 0.17], [-0.09, -4.71, 1.68], [0.1, 1.31, -2.34]]}, {"site": "O2", "mean": -2.54, "tensor": [[-2.75, 1.0, 0.01], [0.76, -2.0, 0.37], [0.15, 0.22, -2.88]]}, {"site": "O3", "mean": -2.75, "tensor": [[-4.34, 0.03, 0], [0.03, -1.8, 0.22], [-0.01, 0.12, -2.12]]}, {"site": "O4", "mean": -2.66, "tensor": [[-1.5, 0.09, -0.07], [0.02, -2.64, 0.83], [-0.02, 0.75, -3.84]]}, {"site": "O5", "mean": -2.02, "tensor": [[-1.67, -0.01, 0.02], [0.03, -1.33, -0.37], [0.03, -0.25, -3.06]]}, {"site": "O6", "mean": -2.57, "tensor": [[-3.82, 0.02, 0.02], [0.01, -1.74, 0], [0.11, 0.14, -2.16]]}, {"site": "O7", "mean": -2.65, "tensor": [[-1.44, -0.09, -0.03], [-0.07, -2.03, -0.14], [-0.06, -0.02, -4.47]]}, {"site": "O8", "mean": -3.22, "tensor": [[-6.74, -0.04, 0.09], [-0.09, -1.34, 0.08], [0.14, -0.09, -1.6]]}, {"site": "O9", "mean": -2.18, "tensor": [[-1.5, 0, -0.02], [0.02, -2.23, -1.47], [0, -1.56, -2.83]]}, {"site": "O10", "mean": -2.73, "tensor": [[-4.29, -0.1, 0.04], [0.07, -2.2, 0.7], [0.03, 0.68, -1.69]]}, {"site": "O11", "mean": -2.91, "tensor": [[-1.51, -0.24, -0.17], [-0.08, -3.12, -1.92], [-0.02, -2.12, -4.11]]}, {"site": "O12", "mean": -2.72, "tensor": [[-5.15, 0, 0.03], [0.02, -1.63, 0.51], [0, 0.65, -1.38]]}, {"site": "O13", "mean": -2.64, "tensor": [[-1.67, 0.01, 0.04], [0.02, -2.33, 0.43], [0.04, 0.52, -3.92]]}, {"site": "O14", "mean": -2.81, "tensor": [[-4.7, -0.04, 0.02], [-0.03, -1.96, 0.19], [0.03, 0.27, -1.76]]}, {"site": "O15", "mean": -3.02, "tensor": [[-1.48, 0.01, -0.05], [-0.08, -5.06, 1.75], [0.03, 1.49, -2.52]]}, {"site": "O16", "mean": -2.52, "tensor": [[-2.57, -0.95, 0.09], [-0.68, -2.08, 0.49], [-0.01, 0.39, -2.91]]}, {"site": "O17", "mean": -2.62, "tensor": [[-1.5, -0.06, 0.02], [-0.02, -2.55, 0.82], [-0.02, 0.83, -3.8]]}, {"site": "O18", "mean": -2.95, "tensor": [[-1.39, 0.03, 0.01], [0.03, -3.55, -2.28], [0.02, -2.17, -3.91]]}, {"site": "O19", "mean": -2.58, "tensor": [[-3.81, -0.04, 0], [-0.02, -1.75, 0.03], [-0.1, 0.18, -2.17]]}, {"site": "O20", "mean": -2.76, "tensor": [[-4.07, -0.11, 0.02], [-0.08, -2.25, 0.69], [0.03, 0.78, -1.97]]}, {"site": "O21", "mean": -2.66, "tensor": [[-1.45, 0.09, 0.09], [0.06, -2.04, -0.2], [0.07, 0, -4.47]]}, {"site": "O22", "mean": -2.77, "tensor": [[-4.33, 0.11, -0.04], [-0.04, -2.31, 0.82], [-0.02, 0.78, -1.68]]}, {"site": "O23", "mean": -2.56, "tensor": [[-1.47, 0.01, 0.03], [0.01, -2.0, -0.2], [0, -0.33, -4.2]]}, {"site": "O24", "mean": -2.64, "tensor": [[-3.98, 0.01, 0], [-0.01, -1.56, 0.07], [0.01, -0.01, -2.37]]}, {"site": "O25", "mean": -2.89, "tensor": [[-1.48, 0.3, 0.23], [0.12, -3.15, -2.07], [0.09, -2.15, -4.03]]}, {"site": "O26", "mean": -2.56, "tensor": [[-1.69, -0.02, 0.02], [-0.03, -2.83, 1.32], [-0.02, 1.39, -3.15]]}]}, "ground_state": {"method": "r²SCAN", "program": "dft", "energy_above_hull_meV_per_atom": 23, "magnetic_order": "none"}, "notes_on_the_results": {"notes": ["The remaining notes are on the crystal's structure and ground state.", "Learned potentials relaxed some other structures of this formula and put them higher, and DFT didn't calculate them, so one may still be lower."]}, "run_times": {"this_property": ["HSE06 single point (41 atoms, 8 k-points): 42 s on 16 vCPUs (AMD EPYC).", "HSE06 DFPT permittivity and Born charges with their ground state (41 atoms, 8 k-points, further k-points of its own for the field's response): 6.8 min on 32 vCPUs (Intel Xeon).", "Together these used 3.8 vCPU-hours."]}}